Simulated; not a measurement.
{"formula": "Ca3Ga3Si", "space_group": "C2/m", "property": "orbital make-up of the electronic states", "method": {"name": "r²SCAN, with Löwdin's projections of the states", "program": "our DFT code", "known_error": "In our tests on 61 crystals, our DFT code and VASP agreed within 0.05 eV on a centre and 1 point on a share nine times in ten, but another choice of orbitals often changes a share by 10 to 60% of itself, and typically moves a centre by 0.1 eV, or by 0.3 for an early metal's d and 0.7 for a metal's p."}, "notes": ["Our DFT code projects the states on free atoms' orbitals, made orthogonal by Löwdin's method, and our own script averages over energy, so counts and shares are approximate.", "A shell's centre is the mean energy of the middle 80% of its filled states, over all its element's atoms, and its marks are the means around their 10% and 90% points. Its count includes its share of the bonds, so a formally empty shell has one too.", "Energies are from the Fermi level, and states are counted down to −17 eV. A shell may have gaps between its marks, so its centre is a mean and needn't be a level. Weight in a distant band can pull a mark far out, and the centre too.", "Densities of states are of both spins, and are converged to about 5%, except beside narrow peaks and in dips. Those at the Fermi level are averaged over about 0.1 eV, so beside a steep edge they take in its tail.", "The rest of the states lies in shells that aren't named, such as most elements' outer s, or in no orbital, as between the atoms. Most metals' empty p shells aren't projected on, so their neighbours' counts and shares take in part of that weight.", "The empty d shell of Ca is projected on for the shares, and not for the counts.", "The d shell of Ca is wide enough to take in part of the neighbours' states, so its weight at the Fermi level can be too high."], "values": {"filled_shells": {"Ga 4s": {"electrons_per_atom": 1.4, "centre_eV": -6.09, "lower_mark_eV": -8.9, "upper_mark_eV": -2.2}, "Ga 4p": {"electrons_per_atom": 2.7, "centre_eV": -2.26, "lower_mark_eV": -6.5, "upper_mark_eV": -0.5}, "Si 3p": {"electrons_per_atom": 3.2, "centre_eV": -3.39, "lower_mark_eV": -7.1, "upper_mark_eV": -1.1}}, "states_at_the_fermi_level_per_eV_per_atom": 0.52, "mean_states_per_eV_per_atom_in_ranges_from_the_fermi_level": {"−1.5 to 0 eV": 0.48, "−0.3 to 0 eV": 0.42, "0 to 0.3 eV": 0.49, "0 to 1.5 eV": 0.51}, "shares_at_the_fermi_level_percent": {"Ga 4p": 43, "Ca 3d": 38, "Si 3p": 7, "Ga 4s": 5, "the rest": 7}, "states_at_the_fermi_level_per_eV_per_atom_of_its_element": {"Ca 3d": 0.45, "Ga 4s": 0.061, "Ga 4p": 0.52, "Si 3p": 0.27}}, "structure": {"cell": {"a": 11.218, "b": 4.209, "c": 14.694, "beta": 108.42}, "sites": [["Ca", "4i", 0.0115, 0, 0.3831], ["Ca", "4i", 0.1122, 0, 0.9239], ["Ca", "4i", 0.2372, 0, 0.2304], ["Ga", "4i", 0.3364, 0, 0.4602], ["Ga", "4i", 0.3993, 0, 0.9229], ["Ga", "4i", 0.4755, 0, 0.7692], ["Si", "4i", 0.2824, 0, 0.6194]], "relaxed_in": "r²SCAN", "starting_structure": "a calculated one from the Alexandria database"}, "ground_state": {"method": "r²SCAN", "program": "our DFT code", "energy_above_hull_meV_per_atom": 99, "magnetic_order": "none"}, "notes_on_the_results": {"notes": ["Within 1.5 eV of the Fermi level the density of states, per eV and atom and averaged over about 0.1 eV, is highest (0.62) at −1.25 eV. Within 1.5 eV of the Fermi level it is lowest (0.38) at −0.50 eV."]}, "run_times": {"this_property": ["Our DFT code, r²SCAN single point with density of states, 2 runs (14 atoms, 9×9×9 k-mesh, 17×17×17 k-mesh for the density of states): 3.4 to 4.0 min each on 16 vCPUs (AMD EPYC).", "Of these, the runs added for the analysis of the shells (methods run: r²SCAN) used 54 vCPU-minutes.", "Of these, the runs added for the analysis of the Fermi level (methods run: r²SCAN) used 65 vCPU-minutes.", "A calculation may also rest on runs that weren't added for it."]}}